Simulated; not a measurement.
{"formula": "Bi3NF6", "space_group": "Pbcm", "property": "orbital make-up of the electronic states", "method": {"name": "r²SCAN, with Löwdin's projections of the states", "program": "our DFT code", "known_error": "In our tests on 61 crystals, our DFT code and VASP agreed within 0.05 eV on a centre and 1 point on a share nine times in ten, but another choice of orbitals often changes a share by 10 to 60% of itself, and typically moves a centre by 0.1 eV, or by 0.3 for an early metal's d and 0.7 for a metal's p."}, "notes": ["Our DFT code projects the states on free atoms' orbitals, made orthogonal by Löwdin's method, and our own script averages over energy, so counts and shares are approximate.", "A shell's centre is the mean energy of the middle 80% of its filled states, over all its element's atoms, and its marks are the means around their 10% and 90% points. Its count includes its share of the bonds, so a formally empty shell has one too.", "What a shell has below the lowest energy that is counted, as in the 2s bands of N, O and F, is left out, so its count can be short.", "Energies are from the valence-band top, and states are counted down to −12 eV, or −17 for Bi 6s. A shell may have gaps between its marks, so its centre is a mean and needn't be a level. Weight in a distant band can pull a mark far out, and the centre too.", "The shares of the highest filled and the lowest empty state are means over any states that are degenerate with them. Those within 0.3 eV can differ, since a flatter band nearby can outweigh that state.", "The rest of the states lies in shells that aren't named, such as most elements' outer s, or in no orbital, as between the atoms.", "These states are calculated without spin–orbit coupling, which would split Bi 6p.", "The remaining notes are on the crystal's structure and ground state.", "Without spin–orbit coupling, the gap in r²SCAN of a compound of Pb, Bi or Po can be far wider than the real one, as it is in PbTe and Bi₂Te₃.", "With spin–orbit coupling a gap in r²SCAN is usually too narrow, so it needn't be nearer the real one than the gap without."], "caution": "The crystal's structure or ground state is in some doubt; see the notes after the results.", "structure": {"cell": {"a": 5.791, "b": 5.712, "c": 18.61}, "sites": [["Bi", "4d", 0.2187, 0.0293, 0.25], ["Bi", "8e", 0.2968, 0.0098, 0.5685], ["N", "4c", 0.5133, 0.25, 0], ["F", "4c", 0.0087, 0.25, 0], ["F", "4d", 0.3908, 0.3795, 0.25], ["F", "8e", 0.028, 0.736, 0.1784], ["F", "8e", 0.3742, 0.047, 0.1281]], "relaxed_in": "r²SCAN", "starting_structure": "a calculated one from the Materials Project"}, "values": {"filled_shells": {"Bi 6s": {"electrons_per_atom": 1.9, "centre_eV": -8.05, "lower_mark_eV": -10.9, "upper_mark_eV": -1.2}, "Bi 6p": {"electrons_per_atom": 1.2, "centre_eV": -3.53, "lower_mark_eV": -5.4, "upper_mark_eV": -0.4}, "N 2p": {"electrons_per_atom": 4.2, "centre_eV": -1.71, "lower_mark_eV": -6.8, "upper_mark_eV": -0.2}, "F 2p": {"electrons_per_atom": 5.6, "centre_eV": -3.53, "lower_mark_eV": -5.2, "upper_mark_eV": -2.1}}, "shares_within_0.3_eV_of_the_valence_band_top_percent": {"N 2p": 57, "Bi 6p": 21, "F 2p": 11, "Bi 6s": 9, "the rest": 2}, "shares_within_0.3_eV_of_the_conduction_band_bottom_percent": {"Bi 6p": 80, "F 2p": 8, "Bi 6s": 1, "N 2p": 1, "the rest": 10}, "shares_of_the_highest_filled_state_percent": {"N 2p": 84, "Bi 6p": 12, "F 2p": 2, "the rest": 2}, "shares_of_the_lowest_empty_state_percent": {"Bi 6p": 80, "F 2p": 8, "the rest": 12}}, "ground_state": {"method": "r²SCAN", "program": "our DFT code", "energy_above_hull_meV_per_atom": 66, "magnetic_order": "none"}, "notes_on_the_results": {"notes": ["The remaining notes are on the crystal's structure and ground state.", "The ground state's band edges weren't searched for again with spin–orbit coupling, so its gap with that may be too wide."]}, "run_times": {"this_property": ["Our DFT code, r²SCAN single point with density of states (40 atoms, 75 k-points, 300-point k-mesh for the density of states): 89 s on 16 vCPUs (AMD EPYC)."]}}